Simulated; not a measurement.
{"film": "Ir", "face": "Ir(100)", "precursor": "Ir(MeCp)(chd)", "co_reactants": ["NH3"], "abbreviations": {"MeCpH": "1-methylcyclopentadiene, C6H8", "MeCp": "methylcyclopentadienyl, C6H7", "chd": "1,3-cyclohexadiene, C6H8", "C6H6": "benzene, C6H6"}, "about": "A calculated cycle of thermal atomic layer deposition (ALD), in growth on one face of the film itself, so it says nothing of nucleation on another material. Its values are calculated, and use a measurement only where they say so. The precursor and the process may never have been tried, and volatility wasn't calculated. * marks an adsorbed species, (g) a gas and (s) a solid. Formulas show which atoms are joined, and no multiple bonds.", "caveat": "In rev-vdW-DF2's tests of this slab with Cl, CO and an adatom, a finer k-mesh than the energies' moved an energy of adsorption by up to 0.009 eV (0.5%), a wider cell (where the site was the same) by 0.02 eV (0.9%), and more held layers by 0.06 eV (3.3%), where the percentages are of those energies' mean size. This face is as it was cut. A real clean Ir(100) takes on a denser, nearly hexagonal top layer, which many adsorbates undo, and which wasn't calculated.", "series": ["Thermal ALD on Ir(100) with NH3, in which the metal's precursor changes", "Thermal ALD on Ir(100) from Ir(MeCp)(chd), in which the co-reactant changes", "Thermal ALD from Ir(MeCp)(chd) and NH3, in which the film or its face changes"], "conditions": "Ir(MeCp)(chd) at 10 Pa for 2 s, then NH3 at 100 Pa for 10 s, each followed by 5 s in vacuum.", "method": {"slab": "The slab was cut from the crystal at rev-vdW-DF2's lattice (a = 3.859 Å), and is 7.7 Å thick, with its lowest 60% of atoms held. In rev-vdW-DF2 its surface energy is 22% above that of the lowest face that was tried, (111).", "dft": "Plane-wave PAW DFT in our DFT code. Each adsorbed fragment and each step was calculated alone on a slab about 11 to 14 Å wide. Learned potentials proposed poses and paths, and rev-vdW-DF2 gave the structures and the adsorbates' harmonic vibrations. r²SCAN+rVV10, optB88-vdW and RPBE are single points on those. optB88-vdW is close kin to rev-vdW-DF2, so their agreement shows little. RPBE has no dispersion, and can leave a molecule unbound on those structures, which acts as a false barrier to its landing, so its kinetics means little for bulky precursors.", "network": "The steps were listed by rule: the loss of each ligand, the scissions of small fragments, chosen transfers of H and of ligands, and the ways to volatile products. A step outside that list may be faster. A metal complex or silane that any of our cycles doses is taken only in the pose in which it lands, even where a step makes it on the face. Some have a form that is lower by 0.2 to about 2 eV, so such a step can be far too slow. A larger ligand breaks down only by the one or two routes that a rough search with the learned potential PET-MAD found easiest, and takes H in one order. That choice matters: for one Ru precursor, adding other cycles' carbon fragments cut the growth 7 to 600 times, and the precursor's own deposition thousands of times.", "rates": "Harmonic transition-state theory, on the adsorbates' own modes less a saddle's lowest, with those under 50 cm⁻¹ raised to that, and ideal gases with their full entropy. There's no tunnelling, and equivalent paths count once. Diffusion and a molecule's landing in its adsorbed state are assumed to have no barrier. An atom joins or leaves a solid, with no barrier, as a bare adatom. On a flat face a lone one usually lies well above the solid, so the last ligand may leave more easily at a real step or island. A metal atom can also do so with one of the face's O, as at a kink, and in a further run with one halogen. Either can give etching, which may or may not be real. Where DFT's layers of a compound film's own elements, or of Al or Zn, gather into islands, atoms also pass straight between those and the solids, which can speed etching as well as growth, though a step's values are a lone adatom's. Other atoms first have to leave theirs.", "simulation": "Our own mean-field rate equations, with 15 sites a nm² and nothing fitted to measurements, ran from the clean face for up to 100 cycles. Residues can go on building up for thousands, so even a growth that isn't marked as still changing may later fall, or stop. By-products never return, one with a metal, Si or B but no C or H leaves no faster than its vapour pressure in that functional allows (where it isn't also a reactant, and the calculated solids and 100 Pa of O2 can make it up; RPBE's is often many powers of ten above the others', and can give false etching), and the face keeps its structure. In a cycle, residues stay on top and block the face, and a solid that their chemical potentials favour is only noted. The precursor was also run by itself, on the steps that all its cycles on this face share, and once more with its metal's carbides, nitrides, oxides and phosphides free to grow and one atomic layer of the film within reach. Any carbon of its own can also become graphite, with no barrier, in a third such run, and in no other. In those three its own O, and its N except on a nitride, are crowded as its other fragments are. No other solid has a surface of its own, so the model can miss the growth of an oxide that ends a real window. The cycles ended sooner only where they repeated exactly, or were very slow to integrate. Any others are marked as still changing if their deposit varied by over 5% plus 0.005 atoms a nm² in the last 30, unless they swing. A swing's mean can depend on the time steps. Bare foreign adatoms that are under 1e-20 a site name no solid, unless the face also holds islands of them, or bare carbon chains.", "crowding": "A fragment's binding weakens as in DFT's layers of it, or of one with the same two or more atoms other than H, and steeply beyond the densest, which a small cell can make too sharp for a large ligand. Any other, and NH3, is raised by the layer's spreading pressure times its van der Waals footprint, and if it's volatile by at most its binding. Any attraction in DFT's layers is left out, unless single atoms gather into islands. A gas with a calculated vapour pressure counts as volatile above 1e-4 Pa, a sharp switch that can itself start or stop the growth. Only this cycle's own layers lend their curves, so another cycle on this face may crowd the same fragment differently. A molecule that may lie on top of the layer takes almost no room, so one that evaporates slowly can pile up past a layer. A metal complex's saddle is raised as its reactants are, and any other by the mean of its two sides. There are no hydrogen bonds between unlike species, so NH3 and H2O are hindered too much. In 5678 of our rev-vdW-DF2 calculations of a fragment or a saddle in a layer of another, made after this rule was chosen, the mean rise was 0.52 eV, and 0.80 eV by this rule, whose mean error was 0.50 eV (77% of the rises' mean size). 40% of those layers were of O, CO, Cl or F, and 75% on pure metals. A full layer can jam, since a step's products need their whole size in it, which can give a false lack of growth. Growth can be very sensitive to those sizes: making one residue 7% smaller cut one cycle's a hundredfold, and giving fragments that differ only in H their own sizes, in place of one, moved some onsets by over 200 K, in several functionals alike. The model also assumes that H crowds only H, that bare metal atoms crowd only each other, that a co-reactant's own O, N, halogen, Si, B, Al or Zn species crowd only each other (but for O beside a halide or oxide precursor), and that all the rest crowd each other. In DFT's layers those groups do crowd each other. The assumption stands in for a real layer's defects and for reactions on top of it, so the groups' amounts can add up to more than a real face holds. One further run has a single group. Where a layer was calculated in two cells, and its lone fragment binds more strongly in the wider one than in the narrower, that gain is left out, as is any smaller repulsion."}, "checks_against_measurements": ["This model missed our pass mark against published processes (70% of each outcome right, and temperatures within 50 K, better than guessing their median and 75% in order). So did an earlier version, whose cases guided its changes. It ran at its own doses, on flat faces, and is fitted to no case, but wasn't built blind to any. Growth counted, self-limited or not, at any temperature that the paper tried, unless one foreign solid stayed favoured. The figures are rev-vdW-DF2's. Its new cases are too few for a pass. Of 6 processes that grew the metal, it grew it in 3, but all of those are just old cases with one more dose. In 6 that grew an oxide or a nitride, it grew no metal, but nothing else either. For 7 precursors, its temperatures of decomposition were a mean 219 K from the published ones (42% of the absolute temperature; +162 K with its sign), or 120 K (23%; +40 K) if their carbon can become graphite, against 85 K for guessing their median. Many of the published ones are only upper bounds, and one is disputed. On the old cases, which are no test of the changes, it grew the metal in 19 of the 24 that did (RPBE in 4, and rev-vdW-DF2 in 2 if every adsorbate crowds every other), and wrongly in 3 of the 11 that didn't. It was off by 78 K (16%; +58 K) in 18 lowest reported temperatures of growth, against 47 K for guessing, and by 267 K (50%; +255 K) in 8 of decomposition, or 126 K (24%; +37 K) with graphite, against 86 K. Temperatures outside 50 to 650 °C count as those ends, and without graphite 9 of the 15 precursors didn't decompose below 650 °C. Most of the processes that grew the metal burn the ligands of Ru, Rh or Ir, and none confirms the model's growth from a chloride, or of a silicide or an aluminide.", "The model also missed our pass mark on published processes for Co, Cu, Ni, Pt, W and four nitrides, with no silicide or aluminide among them. They were listed beforehand, but the model was then changed after runs on closely related cycles, and a few weren't calculated. In rev-vdW-DF2 it grew the metal in 13 of 15 that did (7 if every adsorbate crowds every other, and 4 in RPBE), though two of those were only a Cu precursor's own decomposition. The count stayed at 13 until more of nitrogen's steps were added, which made it 14, but that came after these results had been seen, so the gain is no test. It grew the metal in just 2 of 12 more that had been set aside as poorer tests. It grew a conducting nitride in 2 of 10 that did, and only from 450 °C. Of 28 that gave an oxide, another nitride or nothing, it wrongly grew the conductor in 11 (4 with that crowding), and nothing in 14. With O₂ or O₃ as the only co-reactant, all 12 processes of Co, Cu, Ni and W really gave oxides, but it gave the metal in 7. It was off by a mean 122 K (23% of the absolute temperature; +89 K with its sign) in 11 lowest reported temperatures of growth, most of all on the nitrides, against 79 K for guessing their median. In 11 temperatures of decomposition, many only bounds and none on Cu or Ni, it was off by 264 K (51%; +264 K), or 135 K (26%; +84 K) with graphite, against 66 K. Those figures count as 650 °C the 2 that didn't grow below that, and the 7 that didn't decompose (1 with graphite).", "Against the tabulated enthalpies of 26 whole reactions of 12 precursors (halides, carbonyls and RuO₄), for each molecule of precursor, the mean absolute error was 1.57 eV (47% of the mean size) in rev-vdW-DF2, 1.59 (47%) in r²SCAN+rVV10, 1.94 (57%) in optB88-vdW and 1.76 (52%) in RPBE. Every one was too far uphill in every method, so the methods' spread doesn't show this error. VASP repeated three of them in all but RPBE, and was a further 0.05 to 0.36 eV uphill (2% to 13% of the error). In rev-vdW-DF2, 93 differences between them of over 0.3 eV (5.1 on average) were 15% off, and 95% had the right sign. So rev-vdW-DF2 missed our pass mark (0.5 eV and 15%). For 3 that burn two precursors' ligands, the mean absolute error was 5.53 eV (8.9% of the mean size) in rev-vdW-DF2, 4.46 (7.1%) in r²SCAN+rVV10, 5.67 (9.1%) in optB88-vdW and 4.88 (7.8%) in RPBE. So rev-vdW-DF2 missed our pass mark (the same).", "Against 15 barriers of small molecules on Ru, Rh, Ir and NiAl, derived from measurements (three are those of functionals that match molecular beams, one of them RPBE), the mean absolute error was 0.41 eV (46% of the mean size) in rev-vdW-DF2, 0.50 (55%) in r²SCAN+rVV10, 0.35 (39%) in optB88-vdW and 0.16 (18%) in RPBE. On average rev-vdW-DF2 put the 7 from the gas 0.56 eV (77%) too low, the 5 splittings on the surface 0.29 eV (31%) too low and the 3 recombinations 0.28 eV (22%) too high. In rev-vdW-DF2, 29 differences between them of over 0.2 eV (0.87 on average) were 58% off, and 86% had the right sign. So rev-vdW-DF2 missed our pass mark (0.2 eV and 25%, with differences under 50% off and 85% right in sign). RPBE met it. Trends between faces are barely tested. No measured case had a halogen, a precursor or a large ligand, or was on Mo or a silicide.", "Against 9 binding energies of H, O and small molecules on Ru, Rh and Ir, derived from measurements, the mean absolute error was 0.33 eV (29% of the mean size) in rev-vdW-DF2, 0.49 (43%) in r²SCAN+rVV10, 0.33 (29%) in optB88-vdW and 0.29 (25%) in RPBE. In rev-vdW-DF2, all of them were too strong. RPBE's error is mostly that of NH₃ and two alkanes, which it binds too weakly or not at all. In rev-vdW-DF2, 7 differences between them of over 0.2 eV (0.61 on average) were 25% off, and 100% had the right sign. So rev-vdW-DF2 missed our pass mark (0.2 eV and 25%, with differences under 50% off and 85% right in sign). Trends between faces are barely tested. No measured case had a halogen, a precursor or a large ligand, or was on Mo or a compound."], "this_network": {"fragments": 84, "steps": {"with a saddle": 107, "with an estimated top": 2, "dropped, since a fragment of theirs falls apart by itself": 1, "left out for want of a value": 2}, "layers": 13, "left_out": ["Ir(MeCp)(chd)* → Ir(MeCp)* + chd*", "C2H5* → CH3* + CH2*"]}, "how_steps_are_given": "Each functional's list is the reaction energy and the barrier (electronic, in eV), and log10 of the rate constant per second at 200, 300 and 400 °C. All are for the bare face, and count from reactants that lie apart, so crowding changes them. A rate is the constant times each reactant's coverage, and a landing's is for one site at its dose's pressure. The bonds and the prefactor are rev-vdW-DF2's, and the prefactor goes with the electronic barrier at 300 °C. The lists of fastest steps rank only scissions, chosen transfers and desorption, and not additions or most other reverse steps, which may be faster.", "cycle": {"simulation": "rev-vdW-DF2's at 400 °C", "outcome": "self-limited growth", "its last cycle's balance for each Ir atom, to two figures, without traces but with side reactions, which an endless supply of gas can make huge": "Ir(MeCp)(chd)(g) + 4e+06 NH3(g) → Ir(s) + 0.98 C6H6(g) + 0.35 C2H4(g) + 4.2 HCN(g) + 5.9e+06 H2(g) + 2e+06 N2(g) + 0.97 CH4(g)", "route": "One closed route along that cycle's net flows, for one unit of Ir. Others run beside it, so its net reaction needn't be the balance.", "net": {"reaction": "Ir(MeCp)(chd)(g) + 6 NH3(g) → Ir(s) + C6H6(g) + 6 HCN(g) + 21/2 H2(g)", "electronic energy, and free energy at 200, 300 and 400 °C with each gas at 1 bar, in eV": {"rev-vdW-DF2": [12.05, 2.87, 1.46, 0.03], "r²SCAN+rVV10": [13.59, 4.4, 3.0, 1.56], "optB88-vdW": [11.27, 2.09, 0.68, -0.75], "RPBE": [11.18, 2.0, 0.59, -0.85]}, "agreement": "The functionals agree on the sign at 300 °C, where they differ by up to 2.41 eV, or 168% of its mean size.", "by_other_methods": {"about": "Enthalpy at 298 K, partly from measurement. The gases and the solid's free atoms are in each method, in Gaussians, with rev-vdW-DF2's vibrations. The atoms condense by their elements' measured enthalpies of sublimation (CRC Handbook, 2000), and a compound forms from its elements in rev-vdW-DF2. It has no spin–orbit coupling, whose lowering of a heavy atom would put deposition further downhill. No rate or simulation uses it. Against the tabulated enthalpies of 12 reductions of gaseous halides and oxides by H₂, the mean absolute error was 0.46 eV (20% of the mean size) in ωB97M-V, 0.55 (23%) in ωB97M(2) and 0.35 (15%) in CCSD(T). So ωB97M-V missed our pass mark (0.5 eV and 15%). On the 26 reactions by which the slabs' methods were checked, the mean absolute error was 0.72 eV (21% of the mean size) in ωB97M-V, 0.85 (25%) in ωB97M(2) and 0.32 (9.4%) in CCSD(T). On the 3 that burn ligands, the mean absolute error was 1.68 eV (2.7% of the mean size) in ωB97M-V, 1.68 (2.7%) in ωB97M(2) and 0.32 (2.1%) in CCSD(T) (on the 1 that gave a value). No scored case had Rh or Ir.", "enthalpy_at_25_°C_eV": {"CCSD(T)": 9.83, "ωB97M-V": 10.44, "ωB97M(2)": 10.74}}}, "doses": [{"dose": "Ir(MeCp)(chd)", "sum": "Ir(MeCp)(chd)(g) → Ir(s) + C6H6(g) + 3/2 CCHCC* + 15/4 H2(g)", "steps": [{"step": "Ir(MeCp)(chd)(g) → Ir(MeCp)(chd)*", "rev-vdW-DF2": [-4.62, 0.0, 3.6, 3.6, 3.6], "r²SCAN+rVV10": [-5.21, 0.0, 3.6, 3.6, 3.6], "optB88-vdW": [-4.53, 0.0, 3.6, 3.6, 3.6], "RPBE": [-1.92, 0.0, 3.6, 3.6, 3.6]}, {"step": "Ir(MeCp)(chd)* → Ir(cyclo[CH2CHCHCHCHCH])(MeCp)* + H*", "note": "Its top is the highest of several saddles.", "rev-vdW-DF2": [-1.23, 0.22, 11.9, 12.0, 12.0], "r²SCAN+rVV10": [-1.51, 0.04, 13.0, 13.1, 13.1], "optB88-vdW": [-1.07, 0.42, 9.8, 10.2, 10.5], "RPBE": [-0.51, 0.82, 5.6, 6.7, 7.5], "bonds_at_the_saddle": "C–H 1.34 Å", "log10_prefactor": 13.9}, {"step": "Ir(cyclo[CH2CHCHCHCHCH])(MeCp)* → Ir(MeCp)* + cyclo[CH2CHCHCHCHCH]*", "rev-vdW-DF2": [-0.87, 0.41, 8.2, 9.0, 9.6], "r²SCAN+rVV10": [-0.87, 0.44, 7.9, 8.7, 9.3], "optB88-vdW": [-1.0, 0.37, 8.6, 9.3, 9.8], "RPBE": [-1.75, 0.37, 8.6, 9.3, 9.8], "bonds_at_the_saddle": "Ir–C 3.31 Å", "log10_prefactor": 12.6}, {"step": "Ir(MeCp)* → Ir(cyclo[C(CH2)CHCHCHCH])* + H*", "rev-vdW-DF2": [-0.53, 0.58, 6.7, 7.5, 8.0], "r²SCAN+rVV10": [-0.66, 0.55, 7.0, 7.7, 8.2], "optB88-vdW": [-0.38, 0.75, 4.9, 6.0, 6.8], "RPBE": [0.29, 1.29, -0.9, 1.2, 2.7], "bonds_at_the_saddle": "C–H 1.41 Å", "log10_prefactor": 12.6}, {"step": "Ir(cyclo[C(CH2)CHCHCHCH])* → Ir* + cyclo[C(CH2)CHCHCHCH]*", "rev-vdW-DF2": [0.02, 1.48, -2.6, 0.2, 2.2], "r²SCAN+rVV10": [0.04, 1.49, -2.7, 0.1, 2.1], "optB88-vdW": [-0.03, 1.45, -2.2, 0.5, 2.4], "RPBE": [0.0, 1.56, -3.5, -0.5, 1.5], "bonds_at_the_saddle": "Ir–C 2.76 Å", "log10_prefactor": 13.2}, {"step": "cyclo[CH2CHCHCHCHCH]* → C6H6* + H*", "rev-vdW-DF2": [-0.67, 0.59, 7.9, 8.9, 9.6], "r²SCAN+rVV10": [-0.79, 0.56, 8.3, 9.2, 9.8], "optB88-vdW": [-0.61, 0.67, 7.1, 8.2, 9.0], "RPBE": [-0.57, 0.66, 7.2, 8.3, 9.0], "bonds_at_the_saddle": "C–H 1.33 Å", "log10_prefactor": 14.1}, {"step": "cyclo[C(CH2)CHCHCHCH]* → cyclo[C(CH)CHCHCHCH]* + H*", "rev-vdW-DF2": [0.1, 0.78, 6.2, 7.4, 8.2], "r²SCAN+rVV10": [0.04, 0.77, 6.3, 7.4, 8.3], "optB88-vdW": [0.23, 0.91, 4.8, 6.2, 7.2], "RPBE": [0.24, 0.91, 4.8, 6.2, 7.2], "bonds_at_the_saddle": "C–H 1.53 Å", "log10_prefactor": 14.2}, {"step": "C6H6* → C6H6(g)", "rev-vdW-DF2": [3.11, 3.11, -15.5, -9.8, -5.8], "r²SCAN+rVV10": [3.58, 3.58, -20.5, -13.9, -9.3], "optB88-vdW": [2.9, 2.9, -13.3, -8.0, -4.3], "RPBE": [1.42, 1.42, 2.5, 5.0, 6.8], "log10_prefactor": 17.5}, {"step": "cyclo[C(CH)CHCHCHCH]* → CHCHCHCHCCH*", "rev-vdW-DF2": [-0.37, 0.8, 5.0, 6.4, 7.4], "r²SCAN+rVV10": [-0.49, 0.8, 5.0, 6.5, 7.5], "optB88-vdW": [-0.37, 0.82, 4.7, 6.2, 7.3], "RPBE": [-0.37, 0.81, 4.9, 6.3, 7.4], "bonds_at_the_saddle": "C–C 1.97 Å", "log10_prefactor": 13.5}, {"step": "CHCHCHCHCCH* → CHCHCCHCCH* + H*", "rev-vdW-DF2": [-0.09, 0.67, 7.7, 8.7, 9.4], "r²SCAN+rVV10": [-0.19, 0.64, 8.1, 9.0, 9.7], "optB88-vdW": [-0.01, 0.78, 6.6, 7.8, 8.7], "RPBE": [-0.01, 0.75, 6.9, 8.0, 8.8], "bonds_at_the_saddle": "C–H 1.39 Å", "log10_prefactor": 14.6}, {"step": "CHCHCCHCCH* → CHCHCCHCC* + H*", "rev-vdW-DF2": [0.18, 0.94, 4.5, 6.1, 7.2], "r²SCAN+rVV10": [0.07, 0.92, 4.7, 6.2, 7.3], "optB88-vdW": [0.25, 1.0, 3.9, 5.5, 6.7], "RPBE": [0.23, 0.98, 4.1, 5.7, 6.9], "bonds_at_the_saddle": "C–H 1.48 Å", "log10_prefactor": 14.3}, {"step": "CHCHCCHCC* → CCHCC* + C2H2*", "rev-vdW-DF2": [0.06, 1.3, -0.1, 2.2, 3.9], "r²SCAN+rVV10": [0.03, 1.33, -0.4, 2.0, 3.6], "optB88-vdW": [0.06, 1.31, -0.2, 2.1, 3.8], "RPBE": [0.02, 1.31, -0.2, 2.1, 3.8], "bonds_at_the_saddle": "C–C 2.07 Å", "log10_prefactor": 13.6}, {"step": "C2H2* → CHC* + H*", "rev-vdW-DF2": [0.21, 0.94, 4.5, 6.1, 7.2], "r²SCAN+rVV10": [0.11, 0.92, 4.7, 6.2, 7.3], "optB88-vdW": [0.27, 1.0, 3.9, 5.6, 6.8], "RPBE": [0.26, 0.98, 4.1, 5.7, 6.9], "bonds_at_the_saddle": "C–H 1.47 Å", "log10_prefactor": 14.3}, {"step": "2 CHC* → CHCCHC*", "times": "1/2", "rev-vdW-DF2": [0.23, 1.59, -4.1, -1.1, 1.0], "r²SCAN+rVV10": [0.32, 1.7, -5.3, -2.1, 0.1], "optB88-vdW": [0.22, 1.63, -4.5, -1.5, 0.7], "RPBE": [0.25, 1.61, -4.2, -1.2, 0.9], "bonds_at_the_saddle": "C–C 1.84 Å", "log10_prefactor": 12.9}, {"step": "CHCCHC* → CCHCC* + H*", "times": "1/2", "rev-vdW-DF2": [0.35, 1.05, 3.3, 5.0, 6.3], "r²SCAN+rVV10": [0.25, 1.02, 3.5, 5.3, 6.5], "optB88-vdW": [0.39, 1.09, 2.9, 4.7, 6.0], "RPBE": [0.42, 1.11, 2.6, 4.5, 5.8], "bonds_at_the_saddle": "C–H 1.51 Å", "log10_prefactor": 14.2}, {"step": "2 H* → H2*, with no saddle by assumption", "times": "15/4", "note": "Many starts of H2* fell apart as they relaxed on the learned potential PET-MAD, so the simulation lets it split and rejoin with no saddle, beside any path that has one. DFT didn't test that.", "reaction_energy_eV": {"rev-vdW-DF2": 1.24, "r²SCAN+rVV10": 1.51, "optB88-vdW": 1.13, "RPBE": 1.04}}, {"step": "H2* → H2(g)", "times": "15/4", "rev-vdW-DF2": [0.05, 0.05, 11.7, 11.6, 11.6], "r²SCAN+rVV10": [0.07, 0.07, 11.5, 11.5, 11.4], "optB88-vdW": [0.06, 0.06, 11.5, 11.5, 11.5], "RPBE": [-0.03, 0.0, 12.6, 12.3, 12.2], "log10_prefactor": 12.1}, {"step": "Ir* → Ir(s)", "reaction_energy_eV": {"rev-vdW-DF2": -0.85, "r²SCAN+rVV10": -0.91, "optB88-vdW": -0.74, "RPBE": -0.7}}]}, {"dose": "NH3", "sum": "3/2 CCHCC* + 6 NH3(g) → 6 HCN(g) + 27/4 H2(g)", "steps": [{"step": "NH3(g) → NH3*", "times": "6", "rev-vdW-DF2": [-1.39, 0.0, 5.3, 5.2, 5.2], "r²SCAN+rVV10": [-1.55, 0.0, 5.3, 5.2, 5.2], "optB88-vdW": [-1.37, 0.0, 5.3, 5.2, 5.2], "RPBE": [-0.86, 0.0, 5.3, 5.2, 5.2]}, {"step": "NH3* → NH2* + H*", "times": "6", "rev-vdW-DF2": [-0.35, 1.06, 2.3, 4.0, 5.2], "r²SCAN+rVV10": [-0.46, 1.04, 2.5, 4.2, 5.3], "optB88-vdW": [-0.31, 1.11, 1.7, 3.5, 4.8], "RPBE": [-0.19, 1.21, 0.7, 2.7, 4.1], "bonds_at_the_saddle": "N–H 1.37 Å", "log10_prefactor": 13.3}, {"step": "NH2* → NH* + H*", "times": "6", "rev-vdW-DF2": [0.17, 1.25, 2.4, 4.4, 5.7], "r²SCAN+rVV10": [0.1, 1.32, 1.7, 3.7, 5.2], "optB88-vdW": [0.24, 1.3, 1.8, 3.9, 5.3], "RPBE": [0.3, 1.34, 1.5, 3.6, 5.1], "bonds_at_the_saddle": "N–H 1.49 Å", "log10_prefactor": 15.3}, {"step": "NH* → H* + N*", "times": "6", "rev-vdW-DF2": [0.27, 1.15, 2.8, 4.6, 5.9], "r²SCAN+rVV10": [0.26, 1.22, 2.0, 4.0, 5.4], "optB88-vdW": [0.3, 1.16, 2.7, 4.5, 5.8], "RPBE": [0.26, 1.09, 3.4, 5.1, 6.3], "bonds_at_the_saddle": "N–H 1.43 Å", "log10_prefactor": 14.7}, {"step": "CCHCC* + H* → CHCCHC*", "times": "3/2", "rev-vdW-DF2": [-0.35, 0.7, 5.6, 6.9, 7.8], "r²SCAN+rVV10": [-0.25, 0.77, 4.8, 6.2, 7.3], "optB88-vdW": [-0.39, 0.7, 5.6, 6.9, 7.8], "RPBE": [-0.42, 0.69, 5.7, 7.0, 7.9], "bonds_at_the_saddle": "C–H 1.51 Å", "log10_prefactor": 13.0}, {"step": "CHCCHC* → 2 CHC*", "times": "3/2", "rev-vdW-DF2": [-0.23, 1.36, -0.3, 2.1, 3.9], "r²SCAN+rVV10": [-0.32, 1.38, -0.5, 1.9, 3.7], "optB88-vdW": [-0.22, 1.4, -0.8, 1.7, 3.5], "RPBE": [-0.25, 1.36, -0.3, 2.1, 3.9], "bonds_at_the_saddle": "C–C 1.84 Å", "log10_prefactor": 14.1}, {"step": "CHC* + H* → C2H2*", "times": "3", "rev-vdW-DF2": [-0.21, 0.73, 5.1, 6.5, 7.4], "r²SCAN+rVV10": [-0.11, 0.81, 4.2, 5.8, 6.8], "optB88-vdW": [-0.27, 0.73, 5.1, 6.5, 7.4], "RPBE": [-0.26, 0.72, 5.2, 6.6, 7.5], "bonds_at_the_saddle": "C–H 1.47 Å", "log10_prefactor": 12.9}, {"step": "C2H2* → 2 CH*", "times": "3", "rev-vdW-DF2": [-0.46, 1.28, 0.3, 2.6, 4.2], "r²SCAN+rVV10": [-0.61, 1.28, 0.4, 2.7, 4.3], "optB88-vdW": [-0.34, 1.27, 0.4, 2.7, 4.3], "RPBE": [-0.44, 1.28, 0.3, 2.6, 4.2], "bonds_at_the_saddle": "C–C 2.02 Å", "log10_prefactor": 13.9}, {"step": "CH* → C* + H*", "times": "6", "rev-vdW-DF2": [0.09, 1.03, 3.5, 5.2, 6.5], "r²SCAN+rVV10": [0.01, 1.06, 3.3, 5.0, 6.3], "optB88-vdW": [0.13, 1.09, 2.9, 4.8, 6.1], "RPBE": [0.14, 1.08, 3.0, 4.8, 6.1], "bonds_at_the_saddle": "C–H 1.46 Å", "log10_prefactor": 14.3}, {"step": "C* + N* → CN*", "times": "6", "rev-vdW-DF2": [0.03, 1.57, -4.4, -1.4, 0.6], "r²SCAN+rVV10": [0.06, 1.68, -5.6, -2.4, -0.2], "optB88-vdW": [-0.06, 1.44, -2.9, -0.2, 1.7], "RPBE": [0.01, 1.53, -3.9, -1.0, 1.0], "bonds_at_the_saddle": "C–N 2.01 Å", "log10_prefactor": 12.4}, {"step": "CN* + H* → HCN*", "times": "6", "rev-vdW-DF2": [0.0, 0.71, 5.2, 6.6, 7.5], "r²SCAN+rVV10": [0.14, 0.79, 4.3, 5.8, 6.9], "optB88-vdW": [-0.03, 0.71, 5.2, 6.5, 7.5], "RPBE": [-0.03, 0.72, 5.2, 6.5, 7.5], "bonds_at_the_saddle": "C–H 1.44 Å", "log10_prefactor": 12.8}, {"step": "HCN* → HCN(g)", "times": "6", "rev-vdW-DF2": [2.28, 2.28, -6.6, -2.4, 0.5], "r²SCAN+rVV10": [2.52, 2.52, -9.1, -4.5, -1.3], "optB88-vdW": [2.14, 2.14, -5.0, -1.2, 1.6], "RPBE": [1.49, 1.49, 1.9, 4.6, 6.4], "log10_prefactor": 17.6}, {"step": "2 H* → H2*, with no saddle by assumption", "times": "27/4", "values": "as above"}, {"step": "H2* → H2(g)", "times": "27/4", "values": "as above"}]}]}, "competing_reactions": {"fastest_steps_of_each_reactant_and_ligand": {"Ir(MeCp)(chd)*": [{"step": "Ir(MeCp)(chd)* → Ir(cyclo[CH2CHCHCHCHCH])(MeCp)* + H*", "values": "as above"}, {"step": "Ir(MeCp)(chd)* → Ir(chd)* + (MeCp)*", "rev-vdW-DF2": [-1.13, 0.67, 6.4, 7.7, 8.5], "r²SCAN+rVV10": [-1.21, 0.65, 6.6, 7.8, 8.7], "optB88-vdW": [-1.16, 0.59, 7.3, 8.4, 9.2], "RPBE": [-1.43, 0.43, 8.9, 9.7, 10.3], "bonds_at_the_saddle": "Ir–C 3.27 Å", "log10_prefactor": 13.5}, {"step": "Ir(MeCp)(chd)* → Ir(cyclo[C(CH2)CHCHCHCH])(chd)* + H*", "rev-vdW-DF2": [-1.39, 0.78, 5.8, 7.0, 7.9], "r²SCAN+rVV10": [-1.63, 0.74, 6.2, 7.4, 8.2], "optB88-vdW": [-1.29, 0.86, 5.0, 6.3, 7.3], "RPBE": [-0.93, 0.91, 4.4, 5.9, 6.9], "bonds_at_the_saddle": "C–H 1.37 Å", "log10_prefactor": 13.9}, {"step": "Ir(MeCp)(chd)* → Ir(MeCp)(chd)(g)", "rev-vdW-DF2": [4.62, 4.62, -29.2, -20.7, -14.7], "r²SCAN+rVV10": [5.21, 5.21, -35.6, -26.0, -19.2], "optB88-vdW": [4.53, 4.53, -28.2, -19.9, -14.1], "RPBE": [1.92, 1.92, -0.5, 3.0, 5.4], "log10_prefactor": 19.9}], "NH3*": [{"step": "NH3* + NH* → 2 NH2*", "rev-vdW-DF2": [-0.52, 0.59, 6.5, 7.3, 8.0], "r²SCAN+rVV10": [-0.56, 0.65, 5.8, 6.8, 7.5], "optB88-vdW": [-0.54, 0.57, 6.7, 7.5, 8.1], "RPBE": [-0.48, 0.56, 6.8, 7.6, 8.2], "bonds_at_the_saddle": "N–H 1.29 Å, N–H 1.31 Å", "log10_prefactor": 12.5}, {"step": "NH3* + N* → NH2* + NH*", "rev-vdW-DF2": [-0.62, 0.72, 5.0, 6.1, 6.8], "r²SCAN+rVV10": [-0.72, 0.77, 4.5, 5.6, 6.5], "optB88-vdW": [-0.61, 0.68, 5.4, 6.4, 7.1], "RPBE": [-0.44, 0.75, 4.7, 5.8, 6.6], "bonds_at_the_saddle": "N–H 1.16 Å, N–H 1.50 Å", "log10_prefactor": 12.4}, {"step": "NH3* → NH2* + H*", "values": "as above"}, {"step": "NH3* → NH3(g)", "rev-vdW-DF2": [1.39, 1.39, 1.6, 4.0, 5.6], "r²SCAN+rVV10": [1.55, 1.55, -0.1, 2.5, 4.3], "optB88-vdW": [1.37, 1.37, 1.8, 4.1, 5.7], "RPBE": [0.86, 0.86, 7.3, 8.6, 9.6], "log10_prefactor": 16.2}], "(MeCp)*": [{"step": "(MeCp)* → cyclo[C(CH2)CHCHCHCH]* + H*", "rev-vdW-DF2": [-0.45, 0.55, 7.6, 8.5, 9.1], "r²SCAN+rVV10": [-0.57, 0.52, 8.0, 8.8, 9.3], "optB88-vdW": [-0.39, 0.62, 6.8, 7.8, 8.5], "RPBE": [-0.3, 0.67, 6.3, 7.4, 8.2], "bonds_at_the_saddle": "C–H 1.31 Å", "log10_prefactor": 13.3}], "chd*": [{"step": "chd* → cyclo[CH2CHCHCHCHCH]* + H*", "rev-vdW-DF2": [-0.93, 0.12, 12.5, 12.6, 12.6], "r²SCAN+rVV10": [-1.1, 0.04, 13.0, 13.1, 13.1], "optB88-vdW": [-0.86, 0.19, 11.8, 12.0, 12.1], "RPBE": [-0.76, 0.24, 11.3, 11.6, 11.8], "bonds_at_the_saddle": "C–H 1.39 Å", "log10_prefactor": 13.7}, {"step": "chd* → chd(g)", "rev-vdW-DF2": [2.98, 2.98, -13.1, -7.6, -3.8], "r²SCAN+rVV10": [3.4, 3.4, -17.4, -11.2, -6.8], "optB88-vdW": [2.84, 2.84, -11.6, -6.3, -2.7], "RPBE": [1.36, 1.36, 4.2, 6.7, 8.4], "log10_prefactor": 18.7}]}, "the_precursor_alone": {"about": "One dose and purge of the precursor on the clean face at 400 °C, in rev-vdW-DF2's simulation.", "gases_given_off_less_taken_up_per_nm2": {"H2(g)": 11, "Ir(MeCp)(chd)(g)": -2.8, "C6H6(g)": 2.7, "cyclo[C(CH2)CHCHCHCH](g)": 0.07}, "left_on_each_nm2": {"CCHCC*": 3.9, "CCCHCHCC*": 0.22}, "one_of_its_routes": "Ir(MeCp)(chd)(g) → Ir(s) + C6H6(g) + 3/2 CCHCC* + 15/4 H2(g)", "steps": [{"step": "Ir(MeCp)(chd)(g) → Ir(MeCp)(chd)*", "values": "as above"}, {"step": "Ir(MeCp)(chd)* → Ir(cyclo[CH2CHCHCHCHCH])(MeCp)* + H*", "values": "as above"}, {"step": "Ir(cyclo[CH2CHCHCHCHCH])(MeCp)* → Ir(MeCp)* + cyclo[CH2CHCHCHCHCH]*", "values": "as above"}, {"step": "Ir(MeCp)* → Ir(cyclo[C(CH2)CHCHCHCH])* + H*", "values": "as above"}, {"step": "Ir(cyclo[C(CH2)CHCHCHCH])* → Ir* + cyclo[C(CH2)CHCHCHCH]*", "values": "as above"}, {"step": "cyclo[CH2CHCHCHCHCH]* → C6H6* + H*", "values": "as above"}, {"step": "cyclo[C(CH2)CHCHCHCH]* → cyclo[C(CH)CHCHCHCH]* + H*", "values": "as above"}, {"step": "C6H6* → C6H6(g)", "values": "as above"}, {"step": "cyclo[C(CH)CHCHCHCH]* → CHCHCHCHCCH*", "values": "as above"}, {"step": "CHCHCHCHCCH* → CHCHCCHCCH* + H*", "values": "as above"}, {"step": "CHCHCCHCCH* → CHCHCCHCC* + H*", "values": "as above"}, {"step": "CHCHCCHCC* → CCHCC* + C2H2*", "values": "as above"}, {"step": "C2H2* → CHC* + H*", "values": "as above"}, {"step": "CHC* → C2* + H*", "times": "1/2", "rev-vdW-DF2": [0.73, 1.34, 0.0, 2.3, 3.9], "r²SCAN+rVV10": [0.7, 1.37, -0.4, 2.0, 3.7], "optB88-vdW": [0.73, 1.35, -0.1, 2.2, 3.9], "RPBE": [0.8, 1.4, -0.7, 1.7, 3.4], "bonds_at_the_saddle": "C–H 1.58 Å", "log10_prefactor": 14.1}, {"step": "CHC* + C2* → CCHCC*", "times": "1/2", "rev-vdW-DF2": [-0.15, 1.32, -1.1, 1.3, 3.0], "r²SCAN+rVV10": [-0.13, 1.36, -1.7, 0.9, 2.7], "optB88-vdW": [-0.12, 1.32, -1.2, 1.3, 3.0], "RPBE": [-0.13, 1.35, -1.6, 1.0, 2.8], "bonds_at_the_saddle": "C–C 2.11 Å", "log10_prefactor": 12.9}, {"step": "2 H* → H2*, with no saddle by assumption", "times": "15/4", "values": "as above"}, {"step": "H2* → H2(g)", "times": "15/4", "values": "as above"}, {"step": "Ir* → Ir(s)", "values": "as above"}]}, "by_thermodynamics": {"about": "Each reactant's most favourable overall reaction by itself or with the film, whatever its rate, among the calculated solids and this network's gases, by rev-vdW-DF2's free energy at 300 °C.", "Ir(MeCp)(chd)": {"reaction": "Ir(MeCp)(chd)(g) → Ir(s) + 33/4 C(s) + 15/4 CH4(g)", "electronic energy, and free energy at 200, 300 and 400 °C with each gas at 1 bar, in eV": {"rev-vdW-DF2": [-5.45, -7.22, -7.55, -7.87], "r²SCAN+rVV10": [-5.63, -7.41, -7.73, -8.05], "optB88-vdW": [-5.64, -7.41, -7.74, -8.06], "RPBE": [-4.45, -6.23, -6.56, -6.87]}, "agreement": "The functionals agree on the sign at 300 °C, where they differ by up to 1.18 eV, or 16% of its mean size."}, "NH3": {"reaction": "NH3(g) → 3/2 H2(g) + 1/2 N2(g)", "electronic energy, and free energy at 200, 300 and 400 °C with each gas at 1 bar, in eV": {"rev-vdW-DF2": [0.84, -0.01, -0.12, -0.24], "r²SCAN+rVV10": [0.99, 0.14, 0.03, -0.09], "optB88-vdW": [0.77, -0.08, -0.19, -0.31], "RPBE": [0.8, -0.05, -0.16, -0.28]}, "agreement": "The functionals disagree on the sign at 300 °C, where they differ by up to 0.22 eV, or 176% of its mean size."}}, "decomposition_in_the_gas": {"method": "Single points in Gaussian bases in our DFT code, on PBE0-D3(BJ) structures, for the single steps that a search with the learned potential OrbMol-v2 found likeliest. Saddles have transition-state theory's rates, and bonds that break without one a ceiling, from rejoining at every collision. The rates are for 10 Pa of the vapour in 100 Pa of N2, and are forward ones alone, so less is lost where the products rejoin. Surfaces, chains and routes of several steps aren't counted, and can be far faster. Against 5 measured rates of silanes' and aluminium alkyls' eliminations at high pressure, the rates were off by a mean factor of 18.1 in ωB97M-V, 19.8 in PBE0-D3(BJ) and 86.0 in r²SCAN-D4. As free-energy barriers, in ωB97M-V, 8 differences between them of over 0.2 eV (0.68 on average) were 29% off, and 100% had the right sign. So ωB97M-V missed our pass mark (tenfold, with differences under 50% off and 85% right in sign). No transition metal's rate was checked, nor the slowing at low pressure. These rates aren't in the simulation.", "Ir(MeCp)(chd)": {"fastest_at_400_°C": "Ir(MeCp)(chd) → IrH(chd) + cyclo[C(CH2)CHCHCHCH]", "doubts": ["A cyclic diene can pass its hydrogens to the metal and on to another ligand, or lose them as H2, in several steps, which the total lacks."], "log10 of a ceiling on the calculated channels' forward rate per second at 200, 300 and 400 °C": {"ωB97M-V": [-22.2, -14.9, -9.7], "PBE0-D3(BJ)": [-22.1, -14.8, -9.7], "r²SCAN-D4": [-19.7, -12.8, -7.9], "ωB97M(2)": [-24.3, -16.7, -11.3], "CCSD(T)": [-21.0, -13.8, -8.8]}}, "NH3": {"fastest_at_400_°C": "NH3 → NH2 + H", "log10 of a ceiling on the calculated channels' forward rate per second at 200, 300 and 400 °C": {"ωB97M-V": [-38.2, -29.6, -23.6], "PBE0-D3(BJ)": [-36.8, -28.6, -22.7], "r²SCAN-D4": [-36.3, -28.1, -22.3], "ωB97M(2)": [-38.4, -29.8, -23.8], "CCSD(T)": [-37.9, -29.4, -23.5]}}}}, "simulated_growth": {"about": "Simulated every 25 °C. Growth is the metal's atoms a nm² in the last cycle, and counts from 0.15. It's unlimited, as in chemical vapour deposition, if it's over 30 or if a dose of the precursor by itself still deposits over a quarter as much after 200 to 1,900 s of it, on the shared steps, which lack any traps or routes that this cycle's add. That deposit may then still be changing, by tenfold or more. What one reactant deposits otherwise is named at about that share, and etching is a net loss of the metal. Such rates assume an endless supply of gas. Self-limited growth needn't be saturated, since the cycle may clear the residues that stop a reactant by itself. A window is where growth is self-limited, the metal's share of the deposit is within 9 at.% of the film's, the precursor doesn't go on depositing with its residues, and no foreign solid is named. One is named only if it's favoured at the end of every dose (in unlimited growth, of the precursor's), among the elements and the incomplete set of compounds, nearly all binary, that were calculated. The face also has to hold over one atom a nm² of each of its foreign elements, even if only in whole ligands, so a solid may be favoured within a window too. Of several, the one that gains most for each of its atoms is named, though another may be more stable. Where the cycles swing, and no solid passes that test in all of them, one that passes it in over half of them is named. Wherever growth passed those tests as self-limited, up to five cycles were also run with the precursor's dose 100 times as long, and likewise with that of any co-reactant with Al or Zn. The precursor's part of a deposit is its metal, and that co-reactant's is all the rest. Unless that part was then under 4.5 atoms a nm², or under 7.5 times the usual growth, whole runs followed with the dose 10 and 100 times as long, and one that swings gives its mean. A rise from one length to the next is steep if each usual dose's length adds over 0.15 atoms a nm², and over a quarter of the usual growth. Growth doesn't count as self-limited where that part passes 45 atoms a nm² (80 for the precursor on a metal, with a co-reactant of Si or B, or with one of Al or Zn where the precursor alone deposits under 0.15) with or after a steep rise, even if it then levels off. Where the hundredfold dose gave under 45, but over 13.5 and over 22.5 times the usual growth, a dose 1,000 times as long was run too, which counts only if its own rise is steep. All those runs start from the clean face, which a longer dose can poison sooner, so a rise can be missed. The amounts are given up to 400 °C, and not for the further runs. All four functionals put every checked deposition from a halide, a carbonyl or RuO4 too far uphill, by about half of its enthalpy's mean size, so a lack of growth, or etching, may be false even where they agree.", "doubt": "As the precursor lands, a ligand already lets go of much of its hold on the metal, so its binding includes that, and its first barriers aren't those of the whole molecule. Whether a search finds such a form is partly chance, and can make similar precursors' binding differ by over 2 eV. The precursor's carbon has no sink in the model's main runs, so any that stays shuts the face, and limits the growth by assumption. A lack of deposition by the precursor alone, or a window's upper end, is therefore no sign that it's stable. In the other limit, if its carbon can also become graphite with no barrier, which may be too easy, the precursor alone first goes on depositing at 325 °C in rev-vdW-DF2. Only bare C atoms and chains become graphite, so any other fragments can jam the face, and delay that by over 100 K. At 350 to 375 °C in rev-vdW-DF2 the cycles don't settle, but swing, and their mean is given. Such swings need the model's uniform layer, and may not be real. Whether rev-vdW-DF2 has a window rests on which adsorbates are assumed to crowd each other.", "rev-vdW-DF2": {"outcomes": {"50 to 275 °C": "no growth of Ir, with solid C favoured", "300 to 350 °C": "self-limited growth, with solid C favoured", "375 to 650 °C": "self-limited growth"}, "°C": [100, 150, 200, 250, 300, 350, 400], "Ir in a cycle": [0, 0, 0.0096, 0.026, 0.16, 0.47, 1.8], "Ir from the precursor alone, with no sink for its carbon": [0, 0, 0.018, 0, 0, 0, 0], "Ir from the precursor alone, if its residues can form solids, and its carbon graphite, with no barrier": [0, 0, 0.028, 0, 0.027, 4.4, 5.9], "where_the_layer_swings_from_cycle_to_cycle_so_that_the_last_ones'_mean_is_given": "350 to 375 °C", "C left in broken ligands by its first dose": [4.0, 4.1, 7.0, 14, 17, 17, 17], "at_275_°C_where_the_cycles_give_no_growth": {"left_on_each_nm2": {"CCHCC*": 3.0, "CCHCHC*": 0.49, "CCCHCHCC*": 0.45, "CHCCHC*": 0.13}, "most_limiting_step": "CHCCHC* → 2 CHC*, in the dose and purge of NH3. Its barrier on the bare face is 1.36 eV. Made ten times faster both ways, it raises the growth a few cycles later from 0.0053 to 0.12, the most of 33 tried that pile up no residue. Over the last 20 of 200 more cycles the mean growth is 0.066 with that haste, and 0.0053 without."}}, "r²SCAN+rVV10": {"outcomes": {"50 to 325 °C": "no growth of Ir, with solid C favoured", "350 to 375 °C": "self-limited growth, with solid C favoured", "400 to 650 °C": "self-limited growth"}, "°C": [100, 150, 200, 250, 300, 350, 400], "Ir in a cycle": [0, 0, 0.0059, 0.013, 0.018, 0.2, 1.1], "Ir from the precursor alone, with no sink for its carbon": [0, 0, 0.017, 0, 0, 0, 0], "Ir from the precursor alone, if its residues can form solids, and its carbon graphite, with no barrier": [0, 0, 0.021, 0, 0, 4.1, 4.6], "still_changing_in_the_last_cycle": "200 °C", "C left in broken ligands by its first dose": [7.3, 5.0, 4.5, 9.2, 17, 17, 17], "at_325_°C_where_the_cycles_give_no_growth": {"left_on_each_nm2": {"CCHCHC*": 1.5, "CCHCC*": 1.2, "CCCHCHCC*": 1.0, "CHCCHCC*": 0.13}, "most_limiting_step": "NH2* → NH* + H*, in the dose and purge of NH3. Its barrier on the bare face is 1.32 eV. Made ten times faster both ways, it raises the growth a few cycles later from 0.052 to 0.087, the most of 35 tried that pile up no residue. Over the last 20 of 200 more cycles the mean growth is 0.1 with that haste, and 0.051 without."}}, "optB88-vdW": {"outcomes": {"50 to 225 °C": "no growth of Ir, with solid C favoured", "250 to 350 °C": "self-limited growth, with solid C favoured", "375 to 625 °C": "self-limited growth", "650 °C": "growth; the deposit rises steeply with a longer dose of Ir(MeCp)(chd), to several layers"}, "°C": [100, 150, 200, 250, 300, 350, 400], "Ir in a cycle": [0, 0.026, 0.076, 0.15, 0.64, 1.4, 4.9], "Ir from the precursor alone, with no sink for its carbon": [0, 0, 0.018, 0, 0, 0, 0], "Ir from the precursor alone, if its residues can form solids, and its carbon graphite, with no barrier": [0, 0, 0.026, 0.028, 7.0, 6.9, 12], "still_changing_in_the_last_cycle": "175 °C", "earlier_cycles_that_did_grow_where_the_last_doesn't,_if_ten_or_more": {"175 °C": 17, "200 °C": 37, "225 °C": 10}, "where_the_layer_swings_from_cycle_to_cycle_so_that_the_last_ones'_mean_is_given": "375 °C", "C left in broken ligands by its first dose": [0.49, 1.3, 2.1, 15, 17, 17, 17], "at_225_°C_where_the_cycles_give_no_growth": {"left_on_each_nm2": {"CCHCC*": 2.1, "CCHCHC*": 0.98, "CHCCHC*": 0.78, "CHCCHCC*": 0.15}, "most_limiting_step": "cyclo[C(CH2)CHCHCHCH]* → cyclo[C(CH2)CHCHCHCH](g), in the dose and purge of Ir(MeCp)(chd). Its barrier on the bare face is 4.14 eV. Made ten times faster both ways, it raises the growth a few cycles later from 0.086 to 0.21, the most of 18 tried that pile up no residue. Over the last 20 of 200 more cycles the mean growth is 0.19 with that haste, and 0.079 without."}}, "RPBE": {"outcomes": {"50 to 450 °C": "no growth of Ir, with solid C favoured", "475 to 650 °C": "self-limited growth"}, "°C": [100, 150, 200, 250, 300, 350, 400], "Ir in a cycle": [0, 0, 0.0076, 0, 0, 0.04, 0.054], "Ir from the precursor alone, with no sink for its carbon": [0, 0, 0.014, 0.011, 0, 0, 0], "Ir from the precursor alone, if its residues can form solids, and its carbon graphite, with no barrier": [0, 0, 0.021, 0.091, 2.8, 10, 84], "C left in broken ligands by its first dose": [8.3, 8.3, 8.2, 7.9, 9.0, 9.5, 8.4], "at_400_°C_where_the_cycles_give_no_growth": {"left_on_each_nm2": {"C*": 6.6}, "most_limiting_step": "Ir(MeCp)(chd)* → Ir(chd)* + (MeCp)*, in the dose and purge of Ir(MeCp)(chd). Its barrier on the bare face is 0.43 eV. Made ten times faster both ways, it raises the growth a few cycles later from 0.054 to 0.15, the most of 29 tried that pile up no residue. Over the last 20 of 200 more cycles the mean growth is 0.15 with that haste, and 0.054 without."}}, "rev-vdW-DF2, if every adsorbate crowds every other": {"50 to 600 °C": "no growth of Ir, with solid C favoured", "625 to 650 °C": "unlimited growth, with solid C favoured"}}, "one_simulated_cycle": {"about": "Cycle 6 of rev-vdW-DF2's simulation at 400 °C, on each nm². Only the largest amounts are given.", "doses": [{"dose": "Ir(MeCp)(chd)", "gases_given_off_less_taken_up": {"H2(g)": 6.4, "Ir(MeCp)(chd)(g)": -1.8, "C6H6(g)": 1.8, "cyclo[C(CH2)CHCHCHCH](g)": 0.079}, "left_after_its_purge": {"CCHCC*": 2.2, "C*": 2.0, "CCCHCHCC*": 0.51}}, {"dose": "NH3", "gases_given_off_less_taken_up": {"H2(g)": 11000000, "NH3(g)": -7200000, "N2(g)": 3600000, "HCN(g)": 7.6, "CH4(g)": 1.8, "C2H4(g)": 0.63}, "left_after_its_purge": {"C*": 3.2}}]}, "simulated_window_up_to_400_°C": {"rev-vdW-DF2": "375 to 400 °C", "r²SCAN+rVV10": "400 °C", "optB88-vdW": "375 to 400 °C", "RPBE": "none", "agreement": "The functionals disagree on whether there is one.", "rev-vdW-DF2, if every adsorbate crowds every other": "none", "rev-vdW-DF2, if the steps whose tops weren't found have no barrier": "375 to 400 °C", "what the precursor's own deposition leaves of each window if its carbon can also become graphite with no barrier": {"rev-vdW-DF2": "none", "r²SCAN+rVV10": "none", "optB88-vdW": "none"}, "caveat": "Within rev-vdW-DF2's window, a long dose of the precursor by itself favours solid C. It might go on decomposing on that solid, which the model can't show, so a real window may end far lower.", "solids_within_a_cycle": "At 400 °C rev-vdW-DF2 favours solid C after Ir(MeCp)(chd), by 0.93 eV an atom. The model keeps such atoms on top, for another dose to remove, so a real film may be less pure, or that solid.", "self-limited growth, without the window's other conditions": {"rev-vdW-DF2": "300 to 400 °C", "r²SCAN+rVV10": "350 to 400 °C", "optB88-vdW": "250 to 400 °C", "RPBE": "none"}}}